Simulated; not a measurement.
{"fragment": "MoOF4", "formula": "MoOF4", "face": "Mo(321)", "about": "Part of a network of reactions for the thermal atomic layer deposition of Mo on itself. The slab was cut from the crystal at rev-vdW-DF2's lattice (a = 3.149 Å), and is 8.2 Å thick, with its lowest 45% of atoms held. It has narrow (110) terraces, between close-packed steps. In rev-vdW-DF2's tests of this slab with Cl, CO and an adatom, a finer k-mesh than the energies' moved an energy of adsorption by up to 0.02 eV (0.9%), a wider cell (where the site was the same) by 0.010 eV (0.5%), and more held layers by 0.007 eV (0.4%), where the percentages are of those energies' mean size.", "method": "Plane-wave PAW DFT. rev-vdW-DF2 made the structures and vibrations, from starts that learned potentials proposed, and r²SCAN+rVV10, optB88-vdW and RPBE are single points on those structures. optB88-vdW is close kin to rev-vdW-DF2, so their agreement shows little, and RPBE has no dispersion, so it binds large fragments too weakly. A star marks what is adsorbed. Each fragment is alone in its cell on a clean face, where a film that grows is crowded and rough. Energies are electronic, with no zero-point energy unless they say so. The slab is Mo66, with its lowest 30 atoms held, in a cell of 1.11 nm² by 25 Å, with a dipole correction. Its k-mesh is 2×2 shifted for structures and 3×3 for energies, which are extrapolated from a Gaussian smearing of 0.2 eV. Each energy had a search for lower electronic states. rev-vdW-DF2's also tested for a magnet, and the other methods have spin only where it found one. Free molecules and solids were relaxed in rev-vdW-DF2 too, in cells and meshes of their own, and each method has one cutoff for them and the slab. Atoms count as bonded within 1.22 times the sum of their covalent radii plus 0.1 Å, and hollows of different stacking aren't told apart. Wavenumbers are with the slab held still, so by the reduced mass the stretch of a bond to one of its atoms is too low, by up to about half where that atom is much the lighter.", "search": "The learned potential PET-MAD relaxed 112 starts, which were made by bringing the free molecule down onto the face, and as that could put its centre on the slab, 72 more that were docked. It then tried 96 changes to the lowest. Another learned potential relaxed 144 more starts. DFT relaxed 5 of the proposed structures.", "known_errors": ["Against 9 binding energies of H, O and small molecules on Ru, Rh and Ir, derived from measurements, the mean absolute error was 0.33 eV (29% of the mean size) in rev-vdW-DF2, 0.49 (43%) in r²SCAN+rVV10, 0.33 (29%) in optB88-vdW and 0.29 (25%) in RPBE. In rev-vdW-DF2, all of them were too strong. RPBE's error is mostly that of NH₃ and two alkanes, which it binds too weakly or not at all. In rev-vdW-DF2, 7 differences between them of over 0.2 eV (0.61 on average) were 25% off, and 100% had the right sign. So rev-vdW-DF2 missed our pass mark (0.2 eV and 25%, with differences under 50% off and 85% right in sign). Trends between faces are barely tested. No measured case had a halogen, a precursor or a large ligand, or was on Mo or a compound.", "In all 26 whole reactions that were checked against tabulated enthalpies (of metal halides, carbonyls and RuO₄), all four methods put the way from the gaseous precursor to the film too far uphill, by a mean 1.6 to 1.9 eV a molecule (47% to 57% of the mean size). Their spread doesn't show this error, and how it's shared among the steps is unknown.", "A random 75 early fragments were searched again, about three times as hard and from another seed. In rev-vdW-DF2 that found a state over 0.1 eV lower (3% of a mean formation energy) in 6 of them, by at most 0.8 eV. The larger ones among them had had about 50 to 65 starts on PET-MAD, where later ones have 112."], "first_starts_that_became_something_else_on_PET-MAD": {"MoOF3* + F*": 25, "MoOF2* + 2 F*": 10, "MoF4* + O*": 2, "MoF3* + F* + O*": 1, "others": 1}, "adsorption_energy_eV": {"reaction": "MoOF4(g) → MoOF4*", "rev-vdW-DF2": -4.41, "r²SCAN+rVV10": -5.09, "optB88-vdW": -4.45, "RPBE": -2.74, "range": "2.35 eV, 56% of their mean size (0.68 eV without RPBE)", "signs": "agree"}, "formation_energy_eV": {"reaction": "Mo(solid) + 4 HF(g) + H2O(g) → MoOF4* + 3 H2(g)", "rev-vdW-DF2": -5.66, "r²SCAN+rVV10": -6.33, "optB88-vdW": -6.1, "RPBE": -4.0, "range": "2.33 eV, 42% of their mean size (0.67 eV without RPBE)", "signs": "agree"}, "desorption": {"about": "Whole, by detailed balance with an ideal gas, assuming that every collision sticks with no barrier, on 15 sites a nm². It may react sooner. The adsorbate's atoms vibrate harmonically on a rigid slab, with imaginary modes and those under 50 cm⁻¹ raised to that, which understates the entropy of what is loosely bound.", "°C": [200, 300, 400], "rev-vdW-DF2_zero_point_change_on_adsorbing_eV": -0.02, "free_energy_of_adsorption_at_10_Pa_eV": {"rev-vdW-DF2": [-3.06, -2.79, -2.52], "r²SCAN+rVV10": [-3.74, -3.46, -3.19], "optB88-vdW": [-3.1, -2.83, -2.56], "RPBE": [-1.39, -1.12, -0.85]}, "log10_rate_constant_per_s": {"rev-vdW-DF2": [-28.8, -20.8, -15.1], "r²SCAN+rVV10": [-36.0, -26.7, -20.2], "optB88-vdW": [-29.3, -21.1, -15.5], "RPBE": [-11.0, -6.1, -2.6], "range": [25.0, 20.6, 17.6], "range_without_RPBE": [7.2, 5.9, 5.1]}}, "in_rev-vdW-DF2": {"bonded": "Mo to 6 Mo; F to 1 Mo (×3); O to 3 Mo", "bonds_to_the_slab_Å": {"Mo1–Mo(s)": [2.73, 2.79, 2.79, 2.99, 3.18, 3.19], "F2–Mo(s)": [2.13], "F4–Mo(s)": [2.09], "F5–Mo(s)": [1.98], "O6–Mo(s)": [2.03, 2.17, 2.18]}, "own_bonds_Å": {"Mo1–F2": 2.1, "Mo1–F3": 1.91, "Mo1–F4": 2.06, "Mo1–F5": 2.25, "Mo1–O6": 2.13}, "bader_charge_e": -2.15, "bader_charges_e": {"Mo1": 1.54, "F2": -0.69, "F3": -0.59, "F4": -0.67, "F5": -0.66, "O6": -1.09}, "work_function_eV": {"clean": 4.45, "with_it": 5.33}, "d_band_centre_of_the_bonded_atoms_when_clean_eV": -0.19, "largest_move_of_a_slab_atom_Å": 0.2, "wavenumbers_cm-1": "79 93 107 139 157 178 197 215 234 299 309 355 392 395 433 484 508 585", "poses_and_their_eV_above_it_on_the_structures_mesh": [["Mo to 6 Mo; F to 1 Mo (×3); O to 3 Mo", 0.0], ["Mo to 6 Mo; F to 1 Mo (×2); F to 2 Mo; O to 3 Mo", 0.04]], "structure_Å": "Mo1 0.00 0.00 1.04; F2 -0.30 2.05 1.43; F3 0.05 -0.30 2.93; F4 2.02 0.28 1.33; F5 -2.12 0.24 1.76; O6 0.71 -1.98 0.70; Mo(s) -1.04 0.42 -1.51; Mo(s) 1.02 -1.42 -1.39; Mo(s) 2.00 0.98 -0.64; Mo(s) -0.06 2.75 -0.57; Mo(s) -3.02 -0.34 0.09; Mo(s) -1.19 -2.24 0.02; Mo(s) 1.03 -4.02 0.03"}, "doubts": ["Some of these results are doubtful; see the notes after them."], "notes_on_the_results": {"doubts": ["In DFT 3 of its 5 starts didn't stay whole, and the lowest of those became MoOF3* + F*, so this minimum may be a high and short-lived one, whose energy is no guide to how strongly the face binds it."]}, "run_times": ["a search for a fragment's poses with the learned potential PET-MAD (72 atoms): 1,143 s on 16 vCPUs (Intel Xeon).", "relaxations with a learned potential, and not DFT (72 atoms): 29 s on one shared H100.", "rev-vdW-DF2 relaxation of a slab, 6 runs (66 to 72 atoms): 29 to 1,927 s each on 16 vCPUs (AMD EPYC, Intel Xeon).", "rev-vdW-DF2 single point on a slab, with a search for lower electronic states, 4 runs (66 to 72 atoms): 16 to 454 s each on 16 vCPUs (AMD EPYC, Intel Xeon).", "r²SCAN+rVV10 single point on a slab, with a search for lower electronic states, 2 runs (66 to 72 atoms): 117 to 204 s each on 16 vCPUs (AMD EPYC, Intel Xeon).", "optB88-vdW single point on a slab, with a search for lower electronic states, 2 runs (66 to 72 atoms): 36 to 136 s each on 16 vCPUs (AMD EPYC, Intel Xeon).", "RPBE single point on a slab, with a search for lower electronic states, 2 runs (66 to 72 atoms): 34 to 51 s each on 16 vCPUs (AMD EPYC).", "rev-vdW-DF2 force constants of an adsorbate by finite differences in the DFT code (72 atoms): 1,668 s on 16 vCPUs (Intel Xeon)."]}